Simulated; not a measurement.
{"formula": "EuMnO3", "space_group": "Pnma", "property": "formation and cohesive energy", "units": {"formation energy": "eV per atom", "cohesive energy": "eV per atom"}, "notes": ["The measured volume is a single paper's, mostly at room temperature, and other papers' can differ from it by 1 or 2%.", "These energies are for 0 K, without zero-point motion, and without spin–orbit coupling unless their method names it.", "The starting structure is a measured one from the Crystallography Open Database, with 20 atoms in the primitive cell.", "The ground states with a U are in r²SCAN+U (U = 1.7 eV on Mn) and PBE+U (U = 3.9 eV on Mn).", "Each ground state has the lowest of a few collinear magnetic orders, which needn't be the real crystal's.", "A method without structure_from relaxed the crystal itself. Its time sums all of its runs on this crystal, with any search of magnetic orders. A method with structure_from starts from that ground state, whose runs its time leaves out, and so does one with relaxed_again_from, which then relaxes the crystal by its own method. Runs on elements and free atoms, which many crystals share, are mostly left out too. Machines differ, so like runs' times can differ severalfold. K-points are counted before symmetry."], "notes_on_several_methods": [{"methods": ["LDA", "BLYP", "PBE", "PBEsol", "revPBE", "RPBE", "BEEF-vdW", "optB86b-vdW", "optB88-vdW", "PBE+D3", "rev-vdW-DF2", "revPBE+D3", "rVV10", "vdW-DF-cx", "vdW-DF2", "LAK", "r²SCAN", "r²SCAN+D3", "r²SCAN+D4", "r²SCAN+rVV10"], "note": "The ground state's runs didn't search the filling of the open d or f shell, so a state of lower energy, perhaps with a gap, may have been missed."}], "calculated": {"the local density approximation": [{"method": "LDA", "program": "our DFT code", "notes": ["Its PAW files were made for PBE, and in tests two programs' LDA formation energies typically differed by 0.01 eV per atom, and by 0.02 in oxides."], "values": {"formation energy": -2.745}, "volume_above_measured_percent": -11.5, "magnetic_order": "ferrimagnetic", "vCPU_hours": 3.2, "longest_run": "Our DFT code, LDA single point (20 atoms, 96 k-points, spin-polarised, light settings): 1.9 min on 4 vCPUs (Intel Xeon)"}], "GGAs": [{"method": "BLYP", "program": "our DFT code", "values": {"formation energy": -2.498}, "volume_above_measured_percent": 1.1, "magnetic_order": "ferrimagnetic", "vCPU_hours": 3.6, "longest_run": "Our DFT code, BLYP single point (20 atoms, 72 k-points, spin-polarised, light settings): 98 s on 4 vCPUs (Intel Xeon)", "notes_on_the_results": {"notes": ["Its formation energy is from bcc Eu (space group Im-3m, antiferromagnetic in BLYP), α-Mn (space group I-43m, taken as ferrimagnetic, unlike the real metal) and O₂ molecules."]}}, {"method": "PBE", "program": "our DFT code", "values": {"formation energy": -2.394}, "volume_above_measured_percent": -2.6, "magnetic_order": "ferrimagnetic", "vCPU_hours": 3.6, "longest_run": "Our DFT code, PBE single point (20 atoms, 90 k-points, spin-polarised, light settings): 1.8 min on 4 vCPUs (Intel Xeon)", "notes_on_the_results": {"notes": ["Its formation energy is from bcc Eu (space group Im-3m, antiferromagnetic in PBE), α-Mn (space group I-43m, taken as ferrimagnetic, unlike the real metal) and O₂ molecules."]}}, {"method": "PBEsol", "program": "our DFT code", "values": {"formation energy": -2.495}, "volume_above_measured_percent": -7.4, "magnetic_order": "ferrimagnetic", "vCPU_hours": 3.3, "longest_run": "Our DFT code, PBEsol single point (20 atoms, 96 k-points, spin-polarised, light settings): 83 s on 4 vCPUs (Intel Xeon)", "notes_on_the_results": {"notes": ["Its formation energy is from bcc Eu (space group Im-3m, antiferromagnetic in PBEsol), α-Mn (space group I-43m, taken as ferrimagnetic, unlike the real metal) and O₂ molecules."]}}, {"method": "revPBE", "program": "our DFT code", "values": {"formation energy": -2.234}, "volume_above_measured_percent": 0.0, "magnetic_order": "ferrimagnetic", "vCPU_hours": 3.3, "longest_run": "Our DFT code, revPBE single point (20 atoms, 72 k-points, spin-polarised, light settings): 1.7 min on 4 vCPUs (Intel Xeon)", "notes_on_the_results": {"notes": ["Its formation energy is from bcc Eu (space group Im-3m, antiferromagnetic in revPBE), α-Mn (space group I-43m, taken as ferrimagnetic, unlike the real metal) and O₂ molecules."]}}, {"method": "RPBE", "program": "our DFT code", "values": {"formation energy": -2.219}, "volume_above_measured_percent": 0.9, "magnetic_order": "ferrimagnetic", "vCPU_hours": 4.0, "longest_run": "Our DFT code, RPBE single point (20 atoms, 72 k-points, spin-polarised, light settings): 2.1 min on 4 vCPUs (Intel Xeon)", "notes_on_the_results": {"notes": ["Its formation energy is from hcp Eu (space group P6_3/mmc, ferromagnetic in RPBE; RPBE puts this form 24 meV per atom lower than bcc Eu), α-Mn (space group I-43m, taken as ferrimagnetic, unlike the real metal) and O₂ molecules."]}}], "GGAs with dispersion forces": [{"method": "BEEF-vdW", "program": "VASP 6.6.1", "values": {"formation energy": -2.42}, "volume_above_measured_percent": -0.4, "magnetic_order": "ferrimagnetic", "notes_on_the_results": {"notes": ["Its formation energy is from distorted bcc Eu (space group Cmme, antiferromagnetic in BEEF-vdW), α-Mn (space group I-43m, taken as ferrimagnetic, unlike the real metal) and O₂ molecules."]}}, {"method": "optB86b-vdW", "program": "VASP 6.6.1", "values": {"formation energy": -2.639}, "volume_above_measured_percent": -5.1, "magnetic_order": "ferrimagnetic", "notes_on_the_results": {"notes": ["Its formation energy is from bcc Eu (space group Im-3m, antiferromagnetic in optB86b-vdW), antiferromagnetic γ-Mn (space group I4/mmm, not its usual form) and O₂ molecules."]}}, {"method": "optB88-vdW", "program": "VASP 6.6.1", "values": {"formation energy": -2.713}, "volume_above_measured_percent": -3.7, "magnetic_order": "ferrimagnetic", "notes_on_the_results": {"notes": ["Its formation energy is from bcc Eu (space group Im-3m, antiferromagnetic in optB88-vdW), antiferromagnetic γ-Mn (space group I4/mmm, not its usual form) and O₂ molecules."]}}, {"method": "PBE+D3", "program": "our DFT code", "values": {"formation energy": -2.495}, "volume_above_measured_percent": -4.5, "magnetic_order": "ferrimagnetic", "vCPU_hours": 3.0, "longest_run": "Our DFT code, PBE+D3 single point (20 atoms, 90 k-points, spin-polarised, light settings): 2.3 min on 4 vCPUs (Intel Xeon)", "notes_on_the_results": {"notes": ["Its formation energy is from bcc Eu (space group Im-3m, antiferromagnetic in PBE+D3), antiferromagnetic γ-Mn (space group I4/mmm, not its usual form) and O₂ molecules."]}}, {"method": "rev-vdW-DF2", "program": "VASP 6.6.1", "values": {"formation energy": -2.616}, "volume_above_measured_percent": -4.8, "magnetic_order": "ferrimagnetic", "notes_on_the_results": {"notes": ["Its formation energy is from bcc Eu (space group Im-3m, antiferromagnetic in rev-vdW-DF2), antiferromagnetic γ-Mn (space group I4/mmm, not its usual form) and O₂ molecules."]}}, {"method": "revPBE+D3", "program": "our DFT code", "values": {"formation energy": -2.416}, "volume_above_measured_percent": -3.8, "magnetic_order": "ferrimagnetic", "vCPU_hours": 3.4, "longest_run": "Our DFT code, revPBE+D3 single point (20 atoms, 90 k-points, spin-polarised, light settings): 1.7 min on 4 vCPUs (Intel Xeon)", "notes_on_the_results": {"notes": ["Its formation energy is from bcc Eu (space group Im-3m, antiferromagnetic in revPBE+D3), antiferromagnetic γ-Mn (space group I4/mmm, not its usual form) and O₂ molecules."]}}, {"method": "rVV10", "program": "VASP 6.6.1", "values": {"formation energy": -2.651}, "volume_above_measured_percent": -1.5, "magnetic_order": "ferrimagnetic", "notes_on_the_results": {"notes": ["Its formation energy is from bcc Eu (space group Im-3m, antiferromagnetic in rVV10), antiferromagnetic γ-Mn (space group I4/mmm, not its usual form) and O₂ molecules."]}}, {"method": "vdW-DF-cx", "program": "VASP 6.6.1", "values": {"formation energy": -2.591}, "volume_above_measured_percent": -6.2, "magnetic_order": "ferrimagnetic", "notes_on_the_results": {"notes": ["Its formation energy is from bcc Eu (space group Im-3m, antiferromagnetic in vdW-DF-cx), antiferromagnetic fcc Mn (space group Fm-3m, not its usual form) and O₂ molecules."]}}, {"method": "vdW-DF2", "program": "VASP 6.6.1", "values": {"formation energy": -2.727}, "volume_above_measured_percent": 3.6, "magnetic_order": "ferrimagnetic", "notes_on_the_results": {"notes": ["Its formation energy is from bcc Eu (space group Im-3m, antiferromagnetic in vdW-DF2), antiferromagnetic γ-Mn (space group I4/mmm, not its usual form) and O₂ molecules."]}}], "meta-GGAs": [{"method": "LAK", "program": "VASP 6.6.1", "values": {"formation energy": -2.724}, "volume_above_measured_percent": -0.4, "magnetic_order": "ferromagnetic, undecided", "notes_on_the_results": {"notes": ["Its formation energy is from hcp Eu (space group P6_3/mmc, ferromagnetic in LAK; LAK puts this form 55 meV per atom lower than bcc Eu), antiferromagnetic δ-Mn (space group Im-3m, not its usual form) and O₂ molecules."]}}, {"method": "r²SCAN", "program": "our DFT code", "values": {"formation energy": -2.754, "cohesive energy": 5.54}, "volume_above_measured_percent": -3.6, "magnetic_order": "ferrimagnetic", "vCPU_hours": 26, "longest_run": "Our DFT code, r²SCAN single point (40 atoms, 48 k-points, spin-polarised, light settings): 13 min on 16 vCPUs (AMD EPYC)", "notes_on_the_results": {"notes": ["Its formation energy is from distorted bcc Eu (space group Cmme, antiferromagnetic in r²SCAN), antiferromagnetic δ-Mn (space group Im-3m, lower in r²SCAN than its usual form) and O₂ molecules."]}}, {"method": "r²SCAN", "program": "VASP 6.6.1", "values": {"formation energy": -2.771, "cohesive energy": 5.55}, "volume_above_measured_percent": -3.9, "magnetic_order": "ferrimagnetic, undecided", "notes_on_the_results": {"notes": ["Its formation energy is from distorted bcc Eu (space group Cmme, antiferromagnetic in r²SCAN), antiferromagnetic δ-Mn (space group Im-3m, lower in r²SCAN than its usual form) and O₂ molecules."]}}, {"method": "r²SCAN+D3", "program": "our DFT code", "values": {"formation energy": -2.808}, "volume_above_measured_percent": -4.4, "magnetic_order": "ferrimagnetic", "vCPU_hours": 19, "longest_run": "Our DFT code, r²SCAN+D3 single point (20 atoms, 90 k-points, spin-polarised, light settings): 9.4 min on 16 vCPUs (AMD EPYC)", "notes_on_the_results": {"notes": ["Its formation energy is from distorted bcc Eu (space group Cmme, antiferromagnetic in r²SCAN+D3), antiferromagnetic δ-Mn (space group Im-3m, not its usual form) and O₂ molecules."]}}, {"method": "r²SCAN+D4", "program": "our DFT code", "values": {"formation energy": -2.812}, "volume_above_measured_percent": -4.2, "magnetic_order": "ferrimagnetic", "vCPU_hours": 25, "longest_run": "Our DFT code, r²SCAN+D4 single point (20 atoms, 90 k-points, spin-polarised, light settings): 8.6 min on 16 vCPUs (AMD EPYC)", "notes_on_the_results": {"notes": ["Its formation energy is from distorted bcc Eu (space group Cmme, antiferromagnetic in r²SCAN+D4), antiferromagnetic δ-Mn (space group Im-3m, not its usual form) and O₂ molecules."]}}, {"method": "r²SCAN+rVV10", "program": "our DFT code", "values": {"formation energy": -2.84, "cohesive energy": 5.72}, "volume_above_measured_percent": -4.6, "magnetic_order": "ferrimagnetic, undecided", "vCPU_hours": 25, "longest_run": "Our DFT code, r²SCAN+rVV10 single point (20 atoms, 90 k-points, spin-polarised, light settings): 15 min on 16 vCPUs (Intel Xeon)", "notes_on_the_results": {"notes": ["Its formation energy is from distorted bcc Eu (space group Cmme, antiferromagnetic in r²SCAN+rVV10), antiferromagnetic δ-Mn (space group Im-3m, lower in r²SCAN+rVV10 than its usual form) and O₂ molecules."]}}], "functionals with a Hubbard U": [{"method": "PBE+U", "program": "our DFT code", "is_fitted_to_such_measurements": true, "notes": ["The reference energies of O₂, F₂, Cl₂ and each metal with a U, and most values of U, were fitted to measured formation enthalpies, which may have included this crystal's."], "values": {"formation energy": -2.612}, "volume_above_measured_percent": 1.7, "magnetic_order": "ferromagnetic", "vCPU_hours": 6.9, "longest_run": "Our DFT code, PBE+U relaxation (40 atoms, 96 k-points, spin-polarised, 19 steps): 6.6 min on 16 vCPUs (AMD EPYC)"}, {"method": "r²SCAN+U", "program": "our DFT code", "is_fitted_to_such_measurements": true, "notes": ["The reference energies of O₂, F₂, Cl₂ and each metal with a U, and most values of U, were fitted to measured formation enthalpies, which may have included this crystal's."], "values": {"formation energy": -2.725}, "volume_above_measured_percent": -2.5, "magnetic_order": "ferromagnetic", "vCPU_hours": 5.1, "longest_run": "Our DFT code, r²SCAN+U search for the lowest filling of the orbitals (20 atoms, 18 k-points, spin-polarised, light settings): 3.0 min on 4 vCPUs (AMD EPYC)"}], "hybrid functionals": [{"method": "B3LYP", "program": "our DFT code", "values": {"formation energy": -2.635}, "volume_above_measured_percent": 3.9, "magnetic_order": "ferrimagnetic", "vCPU_hours": 129, "longest_run": "Our DFT code, B3LYP relaxation (20 atoms, 64 k-points, spin-polarised, 14 steps): 2.7 h on 16 vCPUs (Intel Xeon)", "notes_on_the_results": {"notes": ["Its formation energy is from distorted bcc Eu (space group Cmme, antiferromagnetic in the lowest state that our search found in B3LYP), antiferromagnetic δ-Mn (space group Im-3m, not its usual form) and O₂ molecules."]}}, {"method": "HSE06", "program": "our DFT code", "values": {"formation energy": -2.485}, "volume_above_measured_percent": 0.3, "magnetic_order": "ferrimagnetic", "vCPU_hours": 78, "longest_run": "Our DFT code, HSE06 single point (20 atoms, 64 k-points, spin-polarised): 20 min on 16 vCPUs (AMD EPYC)", "notes_on_the_results": {"notes": ["Its formation energy is from distorted bcc Eu (space group Cmme, antiferromagnetic in the lowest state that our search found in HSE06), antiferromagnetic δ-Mn (space group Im-3m, not its usual form) and O₂ molecules."]}}, {"method": "HSEsol", "program": "our DFT code", "values": {"formation energy": -2.614}, "volume_above_measured_percent": -2.6, "magnetic_order": "ferrimagnetic", "vCPU_hours": 193, "longest_run": "Our DFT code, HSEsol relaxation (20 atoms, 64 k-points, spin-polarised, 12 steps): 2.5 h on 16 vCPUs (AMD EPYC)", "notes_on_the_results": {"notes": ["Its formation energy is from distorted bcc Eu (space group Cmme, antiferromagnetic in the lowest state that our search found in HSEsol), antiferromagnetic δ-Mn (space group Im-3m, not its usual form) and O₂ molecules."]}}, {"method": "PBE0", "program": "our DFT code", "values": {"formation energy": -2.508}, "volume_above_measured_percent": 0.4, "magnetic_order": "ferrimagnetic", "vCPU_hours": 87, "longest_run": "Our DFT code, PBE0 relaxation (20 atoms, 64 k-points, spin-polarised, 13 steps): 29 min on 16 vCPUs (Intel Xeon)", "notes_on_the_results": {"notes": ["Its formation energy is from distorted bcc Eu (space group Cmme, antiferromagnetic in the lowest state that our search found in PBE0), antiferromagnetic δ-Mn (space group Im-3m, not its usual form) and O₂ molecules."]}}, {"method": "r²SCAN0", "program": "our DFT code", "values": {"formation energy": -2.694}, "volume_above_measured_percent": -0.9, "magnetic_order": "ferrimagnetic", "vCPU_hours": 107, "longest_run": "Our DFT code, r²SCAN0 relaxation (20 atoms, 64 k-points, spin-polarised, 11 steps): 89 min on 16 vCPUs (AMD EPYC)", "notes_on_the_results": {"notes": ["Its formation energy is from distorted bcc Eu (space group Cmme, antiferromagnetic in the lowest state that our search found in r²SCAN0), antiferromagnetic δ-Mn (space group Im-3m, not its usual form) and O₂ molecules."]}}, {"method": "r²SCANh", "program": "our DFT code", "values": {"formation energy": -2.691}, "volume_above_measured_percent": -3.5, "magnetic_order": "ferrimagnetic, undecided", "vCPU_hours": 83, "longest_run": "Our DFT code, r²SCANh relaxation (20 atoms, 64 k-points, spin-polarised, 12 steps): 1.8 h on 16 vCPUs (Intel Xeon)", "notes_on_the_results": {"notes": ["Its formation energy is from distorted bcc Eu (space group Cmme, antiferromagnetic in the lowest state that our search found in r²SCANh), antiferromagnetic δ-Mn (space group Im-3m, not its usual form) and O₂ molecules."]}}]}, "without_a_value": [{"methods": ["SCAN in VASP"], "why": "Our set-up doesn't run it."}, {"methods": ["AM05 in VASP"], "why": "It ran, and gave no value of this that we count. Its report says: Elemental O couldn't be calculated in AM05, so there is no formation energy."}, {"methods": ["vdW-DF3-opt2 in VASP"], "why": "It gave no result. The electrons did not reach self-consistency."}, {"methods": ["revTPSS in VASP"], "why": "Our set-up doesn't run it."}, {"methods": ["MS2 in VASP"], "why": "Our set-up doesn't run it."}, {"methods": ["OFR2 in VASP"], "why": "Our set-up doesn't run it."}]}